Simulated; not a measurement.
{"formula": "SrCu2P4", "space_group": "I4/mmm", "property": "plasma frequency and Fermi velocity", "method": {"name": "r²SCAN", "program": "The DFT code and BoltzTraP2 26.3.1", "known_error": "In our tests on 28 metals, its plasma frequencies missed the measured ones by 13% in the median and were mostly too high, most of all in the magnets Fe and FeSn, at 1.7 and 2.6 times the measured."}, "notes": ["BoltzTraP2 interpolated the bands from 405 irreducible k-points. The sums over the Fermi surface are at 300 K, without spin–orbit coupling. The plasma frequency is Drude's, unscreened. All electrons are taken to have one mean free path λ, which isn't calculated. Correlations that make electrons heavier are left out."], "values": {"plasma_frequency_eV": 2.63, "rms_fermi_velocity_1e5_m_per_s": 4.39, "resistivity_times_mean_free_path_1e-16_ohm_m2": 34.3, "lowest_plasma_frequency_eV": 2.15, "highest_plasma_frequency_eV": 2.84, "resistivity_times_mean_free_path_along_best_axis_1e-16_ohm_m2": 29.5, "resistivity_times_mean_free_path_along_worst_axis_1e-16_ohm_m2": 50.6}, "structure": {"cell": {"a": 6.69, "c": 5.763}, "sites": [["Sr", "2a", 0, 0, 0], ["Cu", "4d", 0, 0.5, 0.25], ["P", "8j", 0.2647, 0.5, 0]], "relaxed_in": "r²SCAN", "starting_structure": "a calculated one from the Alexandria database"}, "ground_state": {"method": "r²SCAN", "program": "dft", "energy_above_hull_meV_per_atom": 85, "magnetic_order": "none"}, "notes_on_the_results": {"notes": ["The plasma frequency is 2.84 eV in the ab plane and 2.15 along c, with a root mean square of 2.63. On their own k-mesh, these sums have 0.25 states per eV and atom at the Fermi level.", "The resistivity times λ is 29.5 × 10⁻¹⁶ Ω m² in the ab plane and 50.6 along c, with a harmonic mean of 34.3.", "The remaining notes are on the crystal's structure and ground state.", "The crystal lies 85 meV per atom above another structure of this formula, one built by analogy with a form of BaCu₂P₄, in space group Fddd."]}, "run_times": {"this_property": ["r²SCAN single point with band energies, 2 runs (7 atoms, 7×7×7 k-mesh): 15 s (bands at 66 k-points) and 16 s (bands at 163 k-points) on 4 vCPUs (Intel Xeon).", "r²SCAN single point with band energies, 3 runs (7 atoms, 7×7×7 k-mesh): from 8 s (bands at 320 k-points) to 13 s (bands at 405 k-points) on 16 vCPUs (Intel Xeon), summing to 29 s.", "BoltzTraP2, band interpolation and Boltzmann transport, 3 runs (7 atoms, 3 bands): from 4 s (405 irreducible k-points) to 5 s (163 irreducible k-points) on 4 vCPUs (AMD EPYC), summing to 14 s.", "Together these used 11 vCPU-minutes."]}}